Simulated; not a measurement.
{"title": "Ge dissolved in IrO₂", "series": ["Ge in conducting borides, oxides and phosphides, between the sites", "Ge in conducting borides, oxides and phosphides, on a metal's site", "Ge in conducting borides, oxides and phosphides, on a non-metal's site", "Guests in IrO₂, between the sites", "Guests in IrO₂, on the Ir site", "Guests in IrO₂, on the O site"], "method": "Plane-wave PAW DFT in our DFT code, in a neutral periodic cell of the ideal crystal, of fixed size, at 0 K, with no zero-point energy or spin–orbit coupling. The learned potentials PET-MAD-S 1.6 and PET-OMat-S 1.0 proposed starting structures, and give none of the values. r²SCAN relaxed them with quicker settings: a 2×2×2 k-mesh, a smearing of 0.2 eV, coarser grids, larger cores for a host's late metals, and plane waves that fade out around 390 eV. r²SCAN's energies are single points at those structures, on a 5×5×5 mesh (interpolated from a coarser one) with that cutoff at 570 eV and a search for lower electronic and magnetic states, and are extrapolated from a smearing of 0.1 eV to none. PBEsol, RPBE and optB86b-vdW gave single points on the coarse mesh, with spin only where r²SCAN has moments and with those structures stretched to each one's own lattice, and take r²SCAN's correction for the mesh.", "definitions": "A solution energy is that of putting one guest atom in the crystal, and is positive where that costs energy. The guest comes from diamond-cubic Ge. A removed host atom goes to a reservoir at either of two limits. Each is where the host meets that pure element (face-centred cubic Ir; O₂ gas) or, if that comes first, where the other element's vacancies cost nothing. Each method has its own limits, which are named as in r²SCAN. These are outer bounds, which ignore antisites, the host's other compounds and any that the guest would form. A relaxation volume is by how much the defect would swell the crystal at a fixed shape (which the bulk modulus also assumes), from the cell's pressure. The strain energy is roughly what that swelling would take off the solution energy, and hasn't been taken off. A route's highest saddle includes the making of any vacancy, and so is its activation energy in equilibrium, along its easiest direction. Routes and sites that aren't listed aren't compared, and may be lower.", "known_errors": "These solution energies haven't been checked against measurements. Interstitials' barriers in compounds haven't been checked against measurements. In compounds, activation energies were on average 51% off the measured ones, and 9 of 10 were too high. That misses our mark for the values. In tests, a final mesh 1.6 times as dense moved 9 solution energies by 0.03 eV on average (0.9% of their size, and 0.06 eV at most). Cells of twice the size moved 15 solution energies by 0.05 eV on average (1.4% of their size, and 0.19 eV at most). VASP in our DFT code's place moved 9 solution energies by 0.01 eV on average (0.3% of their size, and 0.03 eV at most).", "doubts": ["Some of these results are doubtful; see the notes after them."], "host": {"name": "IrO₂", "structure": "rutile", "space_group": "P4_2/mnm (136)", "r²SCAN lattice constants, Å": [4.488, 4.488, 3.161], "r²SCAN bulk modulus, GPa": 305, "supercell": "144 sites, at least 12.69 Å from their images", "formation energy, eV per atom": {"r²SCAN": -0.95, "PBEsol": -0.88, "RPBE": -0.61, "optB86b-vdW": -0.95}, "r²SCAN mean Bader charges, e": {"Ir": 1.86, "O": -0.93}, "r²SCAN chemical potentials, in eV from the pure elements'": {"Ir-rich": {"Ir": 0.0, "O": -1.43}, "O-rich": {"Ir": -2.86, "O": 0.0}}}, "sites": {"on the Ir site": {"solution energy, eV": {"against pure Ir": {"r²SCAN": -2.16, "PBEsol": -2.22, "RPBE": -1.99, "optB86b-vdW": -2.13}, "Ir-rich": {"r²SCAN": -2.16, "PBEsol": -2.22, "RPBE": -1.99, "optB86b-vdW": -2.13}, "O-rich": {"r²SCAN": -5.02, "PBEsol": -4.88, "RPBE": -3.82, "optB86b-vdW": -4.97}}, "agreement": "r²SCAN, PBEsol, RPBE and optB86b-vdW put its value against pure Ir from -2.22 to -1.99 eV, a spread of 11% of r²SCAN's value.", "in r²SCAN": {"guest's nearest atoms' distances, Å": {"O": [1.91, 1.91, 1.92, 1.92, 1.93, 1.93]}, "guest's Bader charge, e": 2.52, "guest's Bader volume, Å³": 6.5, "guest's moment, μB": 0.0, "relaxation volume, Å³": -3.6, "those distances in the perfect crystal, Å": {"O": [1.96, 1.96, 1.99, 1.99, 1.99, 1.99]}, "guest's distance from the site, Å": 0.0, "largest move of a host atom, Å": 0.08, "strain energy of the fixed cell, eV": 0.01, "atoms around the guest (x y z from it, Å)": "O 1.35 1.35 0.00; O -1.35 -1.35 0.00; O -0.85 0.85 -1.51; O 0.85 -0.85 1.51; O -0.85 0.85 1.51; O 0.85 -0.85 -1.51; Ir 0.00 0.00 -3.11; Ir 0.00 0.00 3.11; O -3.12 1.40 0.00; O 3.12 -1.40 0.00; O 1.40 -3.12 0.00; O -1.40 3.12 0.00"}}, "on the O site": {"solution energy, eV": {"against pure O": {"r²SCAN": 5.39, "PBEsol": 5.33, "RPBE": 4.69, "optB86b-vdW": 5.34}, "Ir-rich": {"r²SCAN": 3.96, "PBEsol": 4.01, "RPBE": 3.78, "optB86b-vdW": 3.92}, "O-rich": {"r²SCAN": 5.39, "PBEsol": 5.33, "RPBE": 4.69, "optB86b-vdW": 5.34}}, "agreement": "r²SCAN, PBEsol, RPBE and optB86b-vdW put its value against pure O from 4.69 to 5.39 eV, a spread of 13% of r²SCAN's value.", "in r²SCAN": {"guest's nearest atoms' distances, Å": {"O": [1.88, 2.41, 2.42], "Ir": [2.27, 2.39, 2.39]}, "guest's Bader charge, e": 1.32, "guest's Bader volume, Å³": 10.2, "guest's moment, μB": 0.0, "relaxation volume, Å³": 10.1, "those distances in the perfect crystal, Å": {"Ir": [1.96, 1.99, 1.99], "O": [2.43]}, "guest's distance from the site, Å": 1.11, "largest move of a host atom, Å": 0.28, "strain energy of the fixed cell, eV": 0.06, "atoms around the guest (x y z from it, Å)": "O 0.92 -1.64 0.00; Ir -2.21 -0.51 0.00; Ir 0.24 1.82 1.53; Ir 0.24 1.82 -1.53; O 1.75 0.48 1.59; O 1.75 0.48 -1.60; O -1.27 -1.41 1.61; O -1.27 -1.41 -1.62; Ir 2.60 -0.43 0.00; O 1.09 2.72 0.00; Ir 0.19 -2.74 1.61; Ir 0.19 -2.74 -1.61; O -0.63 0.90 3.13; O -0.63 0.90 -3.14; O -2.92 0.41 1.58; O -2.92 0.41 -1.59"}}, "added, as an interstitial": {"solution energy, eV": {"r²SCAN": 3.26, "PBEsol": 3.44, "RPBE": 3.25, "optB86b-vdW": 3.32}, "agreement": "r²SCAN, PBEsol, RPBE and optB86b-vdW put it from 3.25 to 3.44 eV, a spread of 6% of r²SCAN's value.", "in r²SCAN": {"form": "The guest is on a site of Ir, 0.68 Å from its centre. Empty or shared site: O (2.4 Å from the guest). An atom of Ir (2.3 Å from the guest) lies off the sites, 1.87 Å from an atom of O. An atom of O (2.5 Å from the guest) lies off the sites, 1.87 Å from an atom of Ir.", "guest's nearest atoms' distances, Å": {"O": [1.73, 1.78, 1.78]}, "guest's Bader charge, e": 2.23, "guest's Bader volume, Å³": 7.4, "guest's moment, μB": 0.0, "relaxation volume, Å³": 13.5, "atoms around the guest (x y z from it, Å)": "O -1.58 -0.71 0.00; O 0.73 -0.30 -1.60; O 0.73 -0.30 1.60; Ir 0.12 2.30 0.00; O -1.03 1.59 -1.60; O -1.03 1.59 1.60; O 1.88 1.67 0.00; O 1.25 -2.40 0.00; O 3.06 -0.77 0.00; Ir 2.20 -1.63 1.60; Ir 2.20 -1.63 -1.60; Ir -0.13 0.68 -3.15; Ir -0.13 0.68 3.15; Ir -2.40 -1.60 -1.60; Ir -2.40 -1.60 1.60", "strain energy of the fixed cell, eV": 0.11}}}, "compared": {"Ir-rich": {"lowest of these sites": {"r²SCAN": "Ir site", "PBEsol": "Ir site", "RPBE": "Ir site", "optB86b-vdW": "Ir site"}, "each route's highest saddle over the guest on its lowest site, eV": {"as an interstitial": {"r²SCAN": 6.36, "PBEsol": 6.81, "RPBE": 6.3, "optB86b-vdW": 6.61}, "by Ir vacancies": {"r²SCAN": 8.63, "PBEsol": 7.65, "RPBE": 6.26, "optB86b-vdW": 7.6}}, "lowest of these routes": {"r²SCAN": "as an interstitial", "PBEsol": "as an interstitial", "RPBE": "by Ir vacancies", "optB86b-vdW": "as an interstitial"}}, "O-rich": {"lowest of these sites": {"r²SCAN": "Ir site", "PBEsol": "Ir site", "RPBE": "Ir site", "optB86b-vdW": "Ir site"}, "each route's highest saddle over the guest on its lowest site, eV": {"as an interstitial": {"r²SCAN": 9.22, "PBEsol": 9.46, "RPBE": 8.13, "optB86b-vdW": 9.44}, "by Ir vacancies": {"r²SCAN": 5.77, "PBEsol": 5.0, "RPBE": 4.43, "optB86b-vdW": 4.77}}, "lowest of these routes": {"r²SCAN": "by Ir vacancies", "PBEsol": "by Ir vacancies", "RPBE": "by Ir vacancies", "optB86b-vdW": "by Ir vacancies"}}}, "notes_on_the_results": {"doubts": ["The route by Ir vacancies has doubts, which its own record lists."]}, "run_times": ["r²SCAN relaxation of the perfect supercell, in our DFT code (144 atoms): 59 s on 16 vCPUs (AMD EPYC).", "r²SCAN single points at the full cutoff, on the fine mesh with a search for lower electronic states, and on the coarse mesh, in our DFT code (144 atoms): 539 s on 32 vCPUs (AMD EPYC).", "single points in PBEsol, RPBE, optB86b-vdW, in our DFT code (144 atoms): 159 s on 8 vCPUs (AMD EPYC).", "relaxations of a reference crystal or molecule in each functional, in our DFT code, 8 runs (1 to 8 atoms): 8 to 46 s each on 8 vCPUs (AMD EPYC, AMD EPYC 9755, Intel Xeon Platinum 8488C).", "a search for single sites' forms with the learned potential PET-MAD-S 1.6, which only proposes structures, 2 runs (144 atoms): 108 to 170 s each on 4 vCPUs (AMD EPYC).", "r²SCAN relaxations of one site, in our DFT code, 2 runs (144 atoms): 117 to 515 s each on 8 vCPUs (AMD EPYC 9755, Intel Xeon 6975P-C).", "r²SCAN single points at the full cutoff, on the fine mesh with a search for lower electronic states, and on the coarse mesh, in our DFT code, 6 runs (144 to 145 atoms): 52 to 75 s each on one H100.", "single points in PBEsol, RPBE, optB86b-vdW, in our DFT code, 3 runs (144 to 145 atoms): 12 to 35 s each on one H100.", "a search for forms and paths with the learned potential PET-MAD-S 1.6, which only proposes structures (145 atoms): 1,740 s on 8 vCPUs (AMD EPYC).", "a stretch of the search for the lowest path, which is many r²SCAN relaxations and elastic bands, in our DFT code (145 atoms): 296 s on one H100."]}